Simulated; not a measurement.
{"formula": "K4ZnAs2", "space_group": "R-3m", "property": "self-trapping of a carrier as a small polaron", "of": {"carrier": "electron"}, "method": {"name": "r²SCAN+rVV10 supercell at one k-point, searched from several distortions in PBEsol, with the carrier's self-interaction avoided by taking its energy from an orbital of the distorted, neutral cell and its forces from a run with a twentieth of it", "program": "VASP 6.6.1, with our DFT code for the permittivities", "known_error": "In 34 cases in oxides and halides, of which only three were free holes, it agreed with measurement on whether a carrier traps itself."}, "notes": ["A starting distortion around a single atom was calculated for K, and for no other element.", "The remaining notes are on the crystal's structure and ground state.", "The gap in r²SCAN+rVV10 is typically 20 to 30% too narrow, by our tests."], "values": {"trapping_energy_eV": 0.0}, "structure": {"cell": {"a": 5.69, "c": 26.706}, "sites": [["K", "6c", 0, 0, 0.2085], ["K", "6c", 0, 0, 0.3829], ["Zn", "3a", 0, 0, 0], ["As", "6c", 0, 0, 0.0854]], "relaxed_in": "r²SCAN+rVV10", "starting_structure": "a measured one from the Crystallography Open Database"}, "ground_state": {"method": "r²SCAN+rVV10", "program": "our DFT code", "energy_above_hull_meV_per_atom": 0, "magnetic_order": "none"}, "notes_on_the_results": {"notes": ["The supercell has 56 atoms, and its images lie 11.4 Å apart. In that cell, at one mean-value k-point, away from Γ, VASP relaxed three starting distortions with PBEsol, in which none bound the electron, and then the likeliest of them with r²SCAN+rVV10. In r²SCAN+rVV10, at that k-point, the undistorted cell's lowest empty orbital is 54% on K, 37% on As and 9% on Zn, counting only what lies within spheres about the atoms, which would miss much of it if it is s-like.", "No self-trapped electron was found. From the likeliest starting structure it spread too far to count as localised in both functionals, even when the forces that it exerts on the atoms were artificially increased. So the trapping energy is given as 0. A large polaron, wider than the cell, isn't ruled out."]}, "run_times": {"this_property": ["Our DFT code, r²SCAN single point, 2 runs (7 atoms): 5 s (32 k-points) and 8 s (196 k-points) on 4 vCPUs (AMD EPYC).", "Our DFT code, r²SCAN single point with band energies, 3 runs (7 atoms, 32 k-points): from 6 s (bands at 12 k-points) to 10 s (bands at 47 k-points) on 4 vCPUs (AMD EPYC), summing to 23 s.", "Our DFT code, r²SCAN DFPT Γ-point phonons, permittivity and Born charges with their ground state (7 atoms, 108 k-points, further k-points of its own for the field's response): 30 s on 16 vCPUs (AMD EPYC)."]}}